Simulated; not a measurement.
{"property": "binding of a point defect to a dislocation", "host": "Ge", "host_structure": "diamond-cubic", "dislocation": "Lomer edge dislocation", "burgers_vector": "1/2⟨110⟩, 4.02 Å long", "line": "⟨110⟩", "glide_plane": "{001}", "form": "5/7 ring (rings as seen along the line)", "defect": "Se in place of Ge", "series": ["Substitutes for Ge, and its vacancy, at the Lomer edge dislocation in Ge, by defect", "Se in place of Ge at the dislocations of Ge, by dislocation", "Substitutional Se at the Lomer edge dislocation in diamond-cubic elements, by host"], "definition": "The defect's energy in the perfect crystal less that at its best place found at the core, each over the same cell without it, so that a positive value means attraction. The defect is defined by the atoms added and removed, and may take any shape. The main value has the Fermi level 12% of the way up each method's own gap, which is about as near to the middle as the clean cores stay neutral in HSE06, and on each side the charge that HSE06 makes stable there, among those found. The cores' own bands keep their filling.", "cell": "A periodic cell of 560 atoms, 16.1 Å long along the line, has two straight dislocations of opposite sign. Each lies 20 Å from the nearest other, and the cell was strained to cancel its mean stress, except along the line. One dislocation takes the defect.", "method": "Plane-wave PAW DFT in our DFT code, at 0 K, with no vibrations or spin–orbit coupling. Every run has a cutoff of 330 eV (the middle of its fade, and below the program's default for many elements), with our DFT code's larger frozen core for Ge, and Gaussian smearing of 0.01 eV. r²SCAN relaxed the structures, at its own lattice. The values in HSE06 and a dielectric-dependent r²SCAN hybrid (5.6% exact exchange, which is 1/ε∞ in r²SCAN) are single points on those. Each supercell's energy follows our DFT code's search for lower electronic states, magnetic ones included. The reference is a perfect supercell of 576 atoms with the same length along the line. Forces are under 0.02 eV/Å, at the k-point (¼, ¼, ¼). Charged cells have Kumagai and Oba's correction, with r²SCAN's static permittivity (a mean of 17.7), and the two cells are aligned by the potential at the atoms farthest from the cores. A charge counts only where our own test finds its carriers bound to the defect, and not spread through the cell or along a core. A carrier that only a hybrid's own relaxation would trap is missed.", "search": "At the core the learned potential PET-MAD made 60 relaxations, from unlike sites and from random leaps. At each charge of the main search another learned potential relaxed 40 starts. DFT relaxed 10 structures: the lowest of those and some sites picked for their strain or bonding, and at other charges its own lowest and some with a bond opened. The perfect crystal was searched likewise, with 8 in DFT.", "known_errors": "This kind of calculation missed its small check against measurements. In Si, r²SCAN binds neutral O 44% and neutral B 90% more strongly than measured, and neutral Au 53% more weakly, though measurements average over sites. A weaker check of sites, mostly against images of nitride alloys, passed with 9 of 10: in eight cases in GaN, AlN and diamond (four from one experiment) r²SCAN puts the solute on the observed side of the core, as its size alone would, and in GaN it picks the dislocation that gathers more Al, but not the one that gathers more Mg. Binding energies in other hosts, and the charge levels, are unchecked. In 15 repeats, a cell with 1.8 times the atoms changed r²SCAN's binding by 0.025 eV (3%) on average, and by up to 0.08 eV (20%) for a charged dopant in GaAs. In 5, a longer line changed it by 0.016 eV (1%) on average. In 29 random cases, two searches from different seeds, one twice as wide and neither with exchanges of atoms, gave main values within 0.05 eV in 25. For a vacancy and an interstitial in SiC they differed by 0.6 and 0.7 eV (19 and 66%). In 6 cases the energy at some charge differed by over 0.1 eV, so the other charges and the levels are less sure. On 67 bindings in 14 semiconductors, r²SCAN in VASP differed by 0.024 eV (2%) on average, and at most by 0.18 eV (43%), for Cu in InP. That leaves out five in which VASP ended in another spin state, and those in which it gave no value. In 58 tests of r²SCAN, PBEsol and RPBE on small cells, these settings gave forces within 0.5% of those at 600 eV with the default cores.", "doubts": ["Some of these results are doubtful; see the notes after them."], "charge": {"at_the_core": 2, "in_the_perfect_crystal": 2}, "binding_energy_eV": {"r²SCAN": 0.67, "HSE06": 0.73, "dielectric-dependent r²SCAN hybrid": 0.68}, "by_charge": {"+2": {"r²SCAN at the core": "4 Ge at 2.47–2.54 Å, 0.0 μB, and metastable, as freeing carriers to a band gains 0.16 eV", "r²SCAN in the perfect crystal": "4 Ge at 2.61 Å, 0.0 μB"}, "+1": {"r²SCAN at the core": "not calculated", "r²SCAN in the perfect crystal": "4 Ge at 2.62–2.63 Å, 1.0 μB"}, "0": {"r²SCAN at the core": "3 Ge at 2.49–2.52 Å, 0.0 μB", "r²SCAN in the perfect crystal": "4 Ge at 2.62–2.63 Å, 0.0 μB", "binding_eV": {"r²SCAN": 1.3, "HSE06": 1.44}}, "−2": {"r²SCAN at the core": "leaves electrons in a band", "r²SCAN in the perfect crystal": "leaves electrons in a band"}}, "charge_levels": {"about": "Transitions between the charges that count, in eV above the perfect crystal's valence edge, so with no shallow, hydrogen-like ones. HSE06 has only the charges that r²SCAN makes stable in or near its gap, at the core or in the crystal. The core's are given only within the window in which the clean core stays neutral, as judged by the clean array's bands and by opening a bond to trap two carriers.", "HSE06": {"crystal's_gap": 0.77, "in_the_perfect_crystal": {"+2/+1": 0.35, "+1/0": 0.64}, "window": [0.05, 0.14], "at_the_core": "none found", "binding_eV_with_the_Fermi_level_at_the_window's_ends": [0.73, 0.73]}}, "structures_in_r²SCAN": {"about": "Of the main states. Atoms are given in Å from the guest, with z along the line, and at the core y normal to {001}. The crystal's nearest neighbours are 2.46 Å apart. A Löwdin charge depends on its basis, and suits only a comparison of the two places.", "clean_core": {"period_ang": 4.02, "in_8.03_ang_of_line": {"rings_of_3_4_5_or_7_atoms": {"5": 4, "7": 4}, "atoms_without_their_four_usual_neighbours": {}}, "shortest_and_longest_bonds_ang": {"Ge–Ge": [2.37, 2.69]}, "least_and_greatest_bond_angle_deg": [97, 129]}, "at_the_core": {"ang_from_the_core's_middle": 4.6, "side": "the extra half-plane's (compressed)", "clean_site's_Voronoi_volume_percent_over_the_crystal's": -10.7, "clean_site's_neighbours": {"Ge": 4}, "electron's_potential_energy_at_the_clean_site_over_the_far_atoms'_eV": 0.43, "nearest_atoms": "4 Ge at 2.47–2.54 Å", "ang_off_its_site": 0.04, "host_atoms_that_moved_over_0.3_bonds": 0, "Lowdin_charge_e": 0.13, "moment_added_to_the_cell_muB": 0.0, "charge_correction_eV": 0.17, "atoms": ["Se 0.00 0.00 0.00", "Ge 1.82 -1.67 0.00", "Ge -1.82 -1.67 0.00", "Ge 0.00 1.36 2.14", "Ge 0.00 1.36 -2.14", "Ge -1.24 -2.91 -2.04", "Ge 1.24 -2.91 -2.04", "Ge 1.24 -2.91 2.04", "Ge -1.24 -2.91 2.04", "Ge -3.78 -0.27 0.00", "Ge 3.78 -0.27 0.00", "Ge -2.04 2.58 -1.99", "Ge 2.05 2.58 -1.99", "Ge 2.05 2.58 1.99", "Ge -2.04 2.58 2.00", "Ge 0.00 -0.07 4.06", "Ge 0.00 -0.07 -4.06", "Ge -2.01 3.92 0.00", "Ge 2.02 3.92 0.00"]}, "in_the_perfect_crystal": {"nearest_atoms": "4 Ge at 2.61 Å", "ang_off_its_site": 0.0, "host_atoms_that_moved_over_0.3_bonds": 0, "Lowdin_charge_e": 0.06, "moment_added_to_the_cell_muB": 0.0, "charge_correction_eV": 0.17, "atoms": ["Se 0.00 0.00 0.00", "Ge 1.23 -0.87 -2.13", "Ge 1.23 -0.87 2.13", "Ge 0.00 2.61 0.00", "Ge -2.46 -0.87 0.00", "Ge 1.15 -3.33 1.99", "Ge 1.15 -3.33 -2.00", "Ge 3.52 0.02 1.99", "Ge -0.03 0.02 4.05", "Ge 3.52 0.02 -2.00", "Ge -0.03 0.02 -4.05", "Ge -3.49 0.02 2.05", "Ge -1.19 3.28 2.05", "Ge -1.19 3.28 -2.05", "Ge -2.31 -3.33 0.00", "Ge -3.49 0.02 -2.05", "Ge 2.37 3.29 0.00"]}}, "notes_on_the_results": {"doubts": ["In r²SCAN the clean cell would itself take up charge at that Fermi level, so the neutral line isn't the true reference there.", "Our DFT code warned of gap_may_close in HSE06 and the dielectric-dependent r²SCAN hybrid.", "So whatever happens over about 5 Å from a core may owe more to the cell than to a lone dislocation."]}, "run_times": ["r²SCAN relaxation of the host alone in the dipole's cell, with a search for lower electronic states, in our DFT code (560 atoms): 370 s on 32 vCPUs (AMD EPYC).", "a search of a defect's sites and shapes, with the learned potential PET-MAD, 2 runs (560 to 576 atoms): 192 to 198 s each on 16 vCPUs (AMD EPYC).", "r²SCAN relaxation of the defect in the dipole's cell, with a search for lower electronic states, in our DFT code, 10 runs (560 atoms): 28 to 49 s each on one H100.", "relaxations with a learned potential, and not DFT, 7 runs (560 to 576 atoms): 2 to 8 s each on one shared H100.", "HSE06 single point of the defect in the dipole's cell, with a search for lower electronic states, in our DFT code, 2 runs (560 atoms): 54 s each on one H100.", "HSE06 single point of the host alone in the dipole's cell, with a search for lower electronic states, in our DFT code (560 atoms): 45 s on one H200.", "r²SCAN relaxation of carriers that the clean core traps, in the dipole's cell, with a search for lower electronic states, in our DFT code, 2 runs (560 atoms): 383 to 656 s each on 32 vCPUs (AMD EPYC).", "dielectric-dependent r²SCAN hybrid single point of the defect in the dipole's cell, with a search for lower electronic states, in our DFT code (560 atoms): 68 s on one H100.", "dielectric-dependent r²SCAN hybrid single point of the host alone in the dipole's cell, with a search for lower electronic states, in our DFT code (560 atoms): 55 s on one H200.", "r²SCAN relaxation of the host alone in the perfect supercell, with a search for lower electronic states, in our DFT code (576 atoms): 359 s on 32 vCPUs (AMD EPYC).", "r²SCAN relaxation of the defect in the perfect supercell, with a search for lower electronic states, in our DFT code, 8 runs (576 atoms): 31 to 67 s each on one H100.", "HSE06 single point of the defect in the perfect supercell, with a search for lower electronic states, in our DFT code, 3 runs (576 atoms): 56 to 58 s each on one H100.", "HSE06 single point of the host alone in the perfect supercell, with a search for lower electronic states, in our DFT code (576 atoms): 46 s on one H200.", "dielectric-dependent r²SCAN hybrid single point of the defect in the perfect supercell, with a search for lower electronic states, in our DFT code (576 atoms): 69 s on one H100.", "dielectric-dependent r²SCAN hybrid single point of the host alone in the perfect supercell, with a search for lower electronic states, in our DFT code (576 atoms): 62 s on one H200."]}